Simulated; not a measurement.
{"formula": "Zn3In5", "space_group": "Cmmm", "property": "plasma frequency and Fermi velocity", "method": {"name": "r²SCAN", "program": "The DFT code and BoltzTraP2 26.3.1", "known_error": "In our tests on 28 metals, its plasma frequencies missed the measured ones by 13% in the median and were mostly too high, most of all in the magnets Fe and FeSn, at 1.7 and 2.6 times the measured."}, "notes": ["BoltzTraP2 interpolated the bands from 3710 irreducible k-points. The sums over the Fermi surface are at 300 K, without spin–orbit coupling. The plasma frequency is Drude's, unscreened. All electrons are taken to have one mean free path λ, which isn't calculated. Correlations that make electrons heavier are left out."], "caution": "The crystal's structure or ground state is in some doubt; see the notes after the results.", "structure": {"cell": {"a": 8.484, "b": 9.785, "c": 4.227}, "sites": [["Zn", "2a", 0, 0, 0], ["Zn", "4j", 0, 0.2147, 0.5], ["In", "2b", 0.5, 0, 0], ["In", "4e", 0.25, 0.25, 0], ["In", "4h", 0.2394, 0, 0.5]], "relaxed_in": "r²SCAN", "starting_structure": "a calculated one from the Alexandria database"}, "values": {"plasma_frequency_eV": 9.43, "rms_fermi_velocity_1e5_m_per_s": 14.2, "resistivity_times_mean_free_path_1e-16_ohm_m2": 8.26, "lowest_plasma_frequency_eV": 9.06, "highest_plasma_frequency_eV": 9.7, "resistivity_times_mean_free_path_along_best_axis_1e-16_ohm_m2": 7.84, "resistivity_times_mean_free_path_along_worst_axis_1e-16_ohm_m2": 8.96}, "ground_state": {"method": "r²SCAN", "program": "dft", "energy_above_hull_meV_per_atom": 130, "magnetic_order": "none"}, "notes_on_the_results": {"notes": ["The plasma frequency is 9.70 eV along c, 9.53 along b and 9.06 along a, with a root mean square of 9.43. On their own k-mesh, these sums have 0.37 states per eV and atom at the Fermi level.", "The resistivity times λ is 7.84 × 10⁻¹⁶ Ω m² along c, 8.07 along b and 8.96 along a, with a harmonic mean of 8.26.", "The remaining notes are on the crystal's structure and ground state.", "The crystal's relaxation moved far from the starting structure."]}, "run_times": {"this_property": ["r²SCAN single point with band energies (8 atoms, 252 k-points, bands at 80 k-points): 17 s on 4 vCPUs (Intel Xeon).", "r²SCAN single point with band energies, 11 runs (8 atoms, 252 k-points): from 11 s (bands at 204 k-points) to 69 s (bands at 1,237 k-points) on 16 vCPUs (Intel Xeon), summing to 4.4 min.", "BoltzTraP2, band interpolation and Boltzmann transport, 4 runs (8 atoms): from 18 s (10 bands, 204 irreducible k-points) to 24 s (10 bands, 1,332 irreducible k-points) on 4 vCPUs (Intel Xeon), summing to 80 s.", "BoltzTraP2, band interpolation and Boltzmann transport (8 atoms, 10 bands, 3,710 irreducible k-points): 57 s on 32 vCPUs (AMD EPYC).", "Together these used 1.8 vCPU-hours."]}}